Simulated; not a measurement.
{"formula": "VPt3", "space_group": "I4/mmm", "property": "a calculation that gave no result", "of": "relaxed structure and ground state", "method": {"name": "vdW-DF-cx", "program": "VASP 6.6.1", "in_general": "The crystal is relaxed with density functional theory in VASP, a plane-wave PAW code, using vdW-DF-cx, a nonlocal van der Waals functional, with spin. DFT starts from a learned potential's guess (PET-MAD or PET-OMat) where that lies near the starting structure, and from the starting structure too where the guess goes far. A few collinear magnetic orders are tried wherever a moment survives, and the relaxation keeps the starting symmetry unless such an order lowers it. All this is at 0 K, for perfectly ordered crystals, without zero-point energy, spin–orbit coupling or a Hubbard U. VASP gives the energies, forces and stresses, and our own optimiser moves the atoms and the cell, with the stress corrected for the finite cutoff."}, "notes": ["Its times may leave out other runs that it had begun."], "structure": {"relaxed_in": null, "starting_structure": "a measured one from the Crystallography Open Database", "before_relaxation": {"space_group": "I4/mmm", "cell": {"a": 3.861, "c": 7.824}, "sites": [["V", "2a", 0, 0, 0], ["Pt", "2b", 0, 0, 0.5], ["Pt", "4d", 0, 0.5, 0.25]]}}, "notes_on_the_results": {"notes": ["The electrons settled in another state when the bands were calculated."]}, "run_times": {"this_calculation": ["The learned potential PET-OMat, first guess at the structure, which DFT may not use (4 atoms): 9 s on 4 vCPUs (Intel Xeon).", "VASP, vdW-DF-cx single point, 14 runs: from 34 s (4 atoms, 75 k-points, spin-polarised, light settings) to 18 min (8 atoms, 1,000 k-points, spin-polarised) on 16 vCPUs, summing to 67 min.", "The learned potential PET-OMat, finite-difference Hessian to precondition DFT's relaxation, 5 runs: from 7 s to 11 s (both of those: 4 atoms) on 4 vCPUs (Intel Xeon), summing to 43 s.", "VASP, vdW-DF-cx relaxation, 5 runs (3 steps): from 3.5 min (4 atoms, 400 k-points, spin-polarised) to 13 min (4 atoms, 2,000 k-points, spin-polarised) on 16 vCPUs, summing to 49 min.", "VASP, vdW-DF-cx single point with band energies, 3 runs (8 atoms, 384 k-points, bands at 185 k-points, spin-polarised): 5.2 to 9.1 min each on 16 vCPUs, summing to 20 min.", "Together these used 36 vCPU-hours."]}}